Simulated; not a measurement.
{"formula": "NbRhIrCu", "space_group": "F-43m", "property": "relaxed structure and formation energy", "method": {"name": "r²SCAN", "program": "dft", "known_error": "On alloys and other crystals with few anions or none in our tests, it missed measured formation enthalpies by 0.05 eV per atom and volumes by 1.5% on average. Its competing phases and elements may have used any of our builds. Put on one zero, their energies agreed within 0.13 meV per atom in nine of ten, but about one magnetic run in fifty ended in another state."}, "notes": ["A learned potential took the relaxation's first steps, and DFT finished it. No distortion of lower symmetry was looked for, except any that an order of spins or orbitals brings, so the crystal may be unstable against one.", "The values with spin–orbit coupling rest on a further run, with no atom moved. All the others leave it out.", "The hull is built from a list of measured and predicted phases of these elements, in the same method. Most of those were relaxed by a learned potential and then loosely by DFT, which in a few left the potential's cell as it was.", "In our tests the cohesive energies of 22 transition metals missed by 0.4 eV per atom on average, and a compound carries its elements' errors in proportion.", "The states at the Fermi level are averaged over about 0.1 eV.", "The formation energy is relative to bcc Nb, fcc Rh, fcc Ir and fcc Cu.", "Our list of phases has no other structure of this formula, so none was compared."], "values": {"formation_energy_eV_per_atom": -0.402, "energy_above_hull_meV_per_atom": 54, "cohesive_energy_eV_per_atom": 6.12, "band_gap_eV": 0.0, "states_at_fermi_level_per_eV_per_atom": 0.18, "unenhanced_sommerfeld_coefficient_mJ_per_K2_per_mol_of_atoms": 0.42, "density_g_per_cm3": 13.03, "volume_Å3_per_atom": 14.38, "magnetic_order": "none", "formation_energy_with_spin_orbit_eV_per_atom": -0.397, "band_gap_with_spin_orbit_eV": 0.0, "states_at_fermi_level_with_spin_orbit_per_eV_per_atom": 0.19, "dimensions_of_bonding": 3, "is_polar": false, "nearest_neighbours_Å": {"Nb–Ir": 2.65, "Rh–Cu": 2.65}, "neighbours": {"Nb": "4 Ir at 2.65 Å, 4 Rh at 2.65 Å and 6 Cu at 3.06 Å", "Rh": "4 Cu at 2.65 Å, 4 Nb at 2.65 Å and 6 Ir at 3.06 Å", "Ir": "4 Nb at 2.65 Å, 4 Cu at 2.65 Å and 6 Rh at 3.06 Å", "Cu": "4 Rh at 2.65 Å, 4 Ir at 2.65 Å and 6 Nb at 3.06 Å"}, "lowest_mixture_of_other_formulas": [{"formula": "NbRh3", "space_group": "P6_3/mmc", "share_of_atoms": 0.333, "formation_energy_eV_per_atom": -0.582, "structure_is_from": "the Materials Project"}, {"formula": "NbIr", "space_group": "Cmcm", "share_of_atoms": 0.25, "formation_energy_eV_per_atom": -0.59}, {"formula": "Cu", "share_of_atoms": 0.25}, {"formula": "NbIr3", "space_group": "P6_3/mmc", "share_of_atoms": 0.167, "formation_energy_eV_per_atom": -0.687, "structure_is_by_analogy": true}], "energy_above_that_mixture_meV_per_atom": 54}, "structure": {"cell": {"a": 6.128}, "sites": [["Nb", "4a", 0, 0, 0], ["Rh", "4c", 0.25, 0.25, 0.25], ["Ir", "4d", 0.75, 0.75, 0.75], ["Cu", "4b", 0.5, 0.5, 0.5]], "relaxed_in": "r²SCAN", "before_relaxation": {"source": "a calculated one from the Alexandria database", "space_group": "F-43m", "cell": {"a": 6.191}, "sites": [["Nb", "4a", 0, 0, 0], ["Rh", "4c", 0.25, 0.25, 0.25], ["Ir", "4d", 0.75, 0.75, 0.75], ["Cu", "4b", 0.5, 0.5, 0.5]]}}, "notes_on_the_results": {"notes": ["The NbIr₃ in the mixture lies 9 meV per atom below a measured form, which is in space group Pm-3m (COD 1538111).", "No lower state came from starting with parallel spins.", "Its electrons could fill whole bands, but these overlap the next by at least 1.15 eV."]}, "run_times": {"relaxation_and_ground_state": ["The learned potential PET-MAD, first guess at the structure, which DFT may not use (4 atoms): 10 s on 4 vCPUs (Intel Xeon).", "r²SCAN single point, 4 runs (4 atoms): from 3 s (8×8×8 k-mesh, light settings) to 6 s (6×6×6 k-mesh, spin-polarised) on 4 vCPUs, summing to 18 s.", "r²SCAN relaxation, 2 runs (4 atoms): 12 s (15×15×15 k-mesh, 4 steps) and 15 s (9×9×9 k-mesh, 5 steps) on 4 vCPUs.", "r²SCAN single point with band energies (4 atoms, 9×9×9 k-mesh, bands at 132 k-points): 5 s on 4 vCPUs (AMD EPYC).", "r²SCAN single point with density of states (4 atoms, 13×13×13 k-mesh): 9 s on 4 vCPUs (AMD EPYC).", "r²SCAN+SOC single point with density of states (4 atoms, 13×13×13 k-mesh): 15 s on 16 vCPUs (Intel Xeon).", "Together these used 8.6 vCPU-minutes."]}}